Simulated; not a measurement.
{"material": "amorphous SiO₂/largely crystalline HfO₂ with an oxide layer of 50% Pb and 50% Ti", "family": "dipole layers between amorphous silica and largely crystalline hafnia", "design": {"dopant": "Ti", "codopant": "Pb", "share": 50}, "added_cations_1e14_per_cm2": {"Pb": 3.63, "Ti": 3.63}, "method": "Learned potentials made this structure. NEP89 quenched the two films, and PET-MAD relaxed them, and then, with every mass set to 25 u, melted the middle of the stack at 5000 K, held it at 3200 K for 4.5 ps, cooled it to 1400 K in 9 ps and then to 100 K, and relaxed it. r²SCAN at 500 eV (PAW, Γ point, dipole correction) then relaxed it for up to 12 steps, towards 0.12 eV/Å. Atoms tagged 0 stayed where the potentials put them, and those tagged 2 moved as one body. The undoped stacks' and crystalline oxides' values were calculated beforehand in the DFT code, with the same PAW files. A threshold shift is the vacuum step of a blank, which is the same stack with a layer of HfO₂, less this stack's.", "check_against_measurements": "This method missed its check: for six elements, differences between mean shifts were 0.32 V off, where 0.25 was allowed and predicting no change gives 0.44. That supports a large change's direction, and not its size. The other quantities are unchecked. No measured shift was compared for Pb. Measured with Ti alone, in other stacks: about +0.25 V for 1 nm of its oxide (Maeng et al., Applied Physics Letters 96, 082905, 2010).", "limits": "There is no silicon channel, gate metal or fixed charge, and the layer was put at the interface by hand. The potentials have no explicit long-range electrostatics. PET-MAD's energies favour large dipoles more than r²SCAN's do, so it probably exaggerates differences between layers. The slab's free faces can set its gap. The melt's height is fixed by an assumed volume for each oxide, which the added thickness mostly repeats.", "note": "This is one small glass. Its step scatters from glass to glass by 0.6 to 1.2 V, depending on the layer, so only the mean of many is a prediction. A state's shares are as the DFT code divides it among the atoms, and another division would give other shares.", "zero_of_the_shifts": "The blank only adds HfO₂ to HfO₂, which should shift nothing, yet its vacuum step lies 0.26 ± 0.05 V from that of the stack with no layer, for an unknown cause. So the zero of these shifts is unsure by about that much, and those from the blank were mostly more negative than the measured ones.", "threshold_shift_of_all_cells_V": {"mean": -0.456, "standard_error": 0.061, "cells": 127, "mean_from_the_stack_with_no_layer": -0.196}, "r2SCAN": {"vacuum_step_hafnia_less_silica_eV": -1.869, "slab_gap_eV": 2.696, "highest_filled_state_shares": {"Si": 0.02, "O": 0.75, "Hf": 0.01, "Ti": 0.01, "Pb": 0.21}, "lowest_empty_state_shares": {"Si": 0.0, "O": 0.2, "Hf": 0.03, "Ti": 0.77, "Pb": 0.0}, "threshold_shift_V": 0.45, "largest_force_left_eV_per_angstrom": 0.27, "dopants": {"Pb": {"effective_coordination_number": 3.35, "oxygen_bond_angstrom": 2.391, "share_of_its_oxygens_on_Si": 0.5, "share_of_its_oxygens_on_Hf": 0.5}, "Ti": {"effective_coordination_number": 4.35, "oxygen_bond_angstrom": 1.869, "share_of_its_oxygens_on_Si": 0.26, "share_of_its_oxygens_on_Hf": 0.79}}, "Si_O_Si_bridges": 42, "oxygens_on_one_Si": 12, "O_O_bonds": 0}, "structure_from_the_learned_potentials": {"cell_angstrom": [10.5, 10.5, 29.0], "elements": "Si O O Si Si Si Si O O Si Si O Si O O O O O O Si O O Si O O O O Si O Si O Si O O O O O O Si O O O Si O Si O Si Si O Si O Si Si O O Si O O O O O O O Si O Si O O O O O O O O O Hf Hf Hf O O O Hf O Hf O Hf O Hf Hf Hf O O O Hf O O Hf Hf O O Hf Hf O O O Hf O O Hf O O Hf O O O O O Hf Hf O O Hf O O Hf O O Hf Hf O O O O O O O O O O O Hf O O O O O O Ti Pb O O Pb O O O Ti O Ti O Pb O O Pb Ti", "tags": "00011000001101010111011001100101111101110100111110001101111001001010101012121222221222212211211211212121112211121121212211221222211121121121112211111111111111111111", "positions_angstrom": [[0.76, 0.581, 5.799], [4.452, 4.374, 7.965], [8.65, 3.185, 6.688], [5.905, 4.669, 12.497], [9.863, 3.602, 10.341], [4.683, 7.5, 6.498], [5.706, 1.906, 5.891], [0.191, 9.733, 6.506], [2.17, 0.05, 5.146], [8.631, 1.666, 6.099], [6.323, 7.005, 10.428], [2.613, 5.863, 9.2], [9.533, 9.768, 7.648], [2.985, 6.832, 14.985], [4.379, 6.017, 5.886], [0.698, 4.205, 10.963], [1.183, 1.844, 6.724], [3.435, 1.782, 12.29], [8.719, 3.773, 11.563], [9.386, 0.445, 10.279], [5.341, 3.475, 5.627], [5.523, 9.921, 9.119], [8.72, 4.287, 13.144], [3.704, 10.429, 7.401], [3.813, 7.754, 7.854], [4.528, 10.488, 14.026], [2.542, 9.825, 12.299], [9.352, 4.511, 7.292], [2.787, 3.875, 5.988], [4.072, 6.748, 13.734], [4.206, 8.718, 5.508], [2.855, 7.776, 16.339], [10.129, 9.992, 9.159], [9.368, 3.221, 14.198], [5.88, 0.345, 11.652], [6.826, 8.474, 10.936], [7.197, 1.58, 5.349], [4.77, 7.009, 10.109], [3.193, 4.359, 9.068], [6.503, 5.842, 11.534], [8.646, 0.603, 7.341], [3.581, 3.863, 10.547], [1.56, 3.396, 6.936], [2.054, 3.38, 8.481], [3.402, 7.266, 9.316], [4.628, 5.256, 13.357], [2.234, 8.345, 11.766], [4.265, 2.478, 11.084], [2.506, 8.31, 10.158], [7.62, 7.162, 7.647], [9.89, 1.242, 5.106], [4.726, 0.668, 8.432], [6.483, 10.023, 10.431], [5.585, 3.216, 11.794], [8.622, 8.436, 7.644], [3.195, 0.475, 13.239], [7.21, 6.688, 9.13], [4.264, 1.577, 9.714], [7.116, 4.372, 13.535], [9.582, 4.357, 8.888], [0.354, 4.46, 6.656], [9.455, 10.45, 11.822], [4.675, 0.869, 5.172], [4.265, 4.461, 6.34], [9.864, 1.984, 10.066], [3.661, 10.243, 5.776], [0.813, 7.707, 12.178], [8.454, 5.859, 7.063], [3.319, 7.307, 12.432], [5.608, 1.663, 7.508], [7.798, 0.308, 9.906], [6.298, 7.531, 6.76], [2.246, 3.839, 18.699], [6.652, 1.632, 23.892], [7.632, 2.014, 16.697], [5.214, 1.63, 22.366], [1.288, 0.391, 16.137], [10.469, 5.126, 22.362], [6.326, 10.379, 22.079], [9.096, 5.125, 23.83], [3.8, 6.886, 21.887], [10.464, 1.63, 22.363], [9.847, 0.597, 15.613], [5.211, 8.632, 22.372], [3.798, 10.384, 21.884], [7.799, 10.379, 23.464], [9.058, 3.37, 21.879], [3.864, 7.014, 19.638], [7.802, 6.878, 23.464], [7.802, 3.375, 23.462], [0.902, 2.32, 16.68], [2.422, 0.569, 17.929], [3.84, 8.636, 23.844], [9.352, 2.975, 16.222], [7.187, 10.092, 14.446], [9.052, 6.88, 21.88], [9.011, 10.42, 19.761], [8.346, 9.838, 16.032], [1.4, 8.631, 23.891], [10.158, 5.098, 20.292], [2.549, 6.88, 23.469], [3.957, 3.284, 19.765], [6.335, 3.379, 22.071], [5.27, 10.41, 18.326], [9.228, 8.131, 15.489], [1.112, 2.063, 18.75], [1.085, 3.378, 22.071], [6.657, 5.126, 23.892], [6.518, 1.555, 18.339], [9.792, 3.221, 18.334], [4.024, 8.85, 16.216], [2.551, 3.378, 23.465], [5.362, 7.656, 14.089], [10.317, 8.649, 20.199], [1.078, 6.88, 22.078], [7.794, 8.597, 20.011], [1.076, 10.381, 22.078], [8.922, 6.776, 19.735], [2.547, 10.381, 23.468], [9.092, 8.63, 23.834], [4.952, 8.654, 20.189], [3.679, 0.014, 19.617], [3.842, 1.631, 23.84], [3.807, 3.377, 21.883], [6.442, 8.588, 18.49], [6.327, 6.881, 22.081], [1.405, 5.128, 23.891], [10.463, 8.631, 22.364], [5.218, 5.128, 22.367], [5.093, 1.584, 20.213], [2.605, 1.717, 20.107], [10.463, 7.025, 18.265], [9.048, 10.381, 21.877], [5.296, 6.929, 18.319], [7.756, 4.986, 19.643], [6.652, 8.629, 23.894], [10.361, 1.497, 20.259], [1.49, 8.691, 16.591], [1.399, 1.634, 23.893], [8.354, 4.763, 16.354], [9.418, 6.424, 16.533], [7.875, 1.785, 19.752], [3.846, 5.129, 23.836], [9.092, 1.625, 23.837], [2.762, 6.669, 17.615], [7.986, 7.09, 17.917], [9.499, 5.697, 13.285], [2.125, 4.834, 17.044], [1.208, 5.243, 12.774], [5.337, 3.216, 18.232], [2.139, 0.744, 14.444], [7.516, 1.266, 12.861], [3.451, 4.319, 16.169], [7.849, 10.251, 18.056], [6.559, 8.806, 16.457], [0.853, 8.642, 18.587], [4.5, 5.172, 20.221], [8.901, 3.671, 19.904], [2.494, 8.685, 19.452], [9.192, 8.198, 12.738], [0.509, 5.174, 16.197], [10.485, 10.251, 18.222], [5.863, 4.997, 16.847], [5.467, 9.229, 14.983]]}, "structure_after_r2SCAN": {"cell_angstrom": [10.5, 10.5, 29.0], "elements": "Si O O Si Si Si Si O O Si Si O Si O O O O O O Si O O Si O O O O Si O Si O Si O O O O O O Si O O O Si O Si O Si Si O Si O Si Si O O Si O O O O O O O Si O Si O O O O O O O O O Hf Hf Hf O O O Hf O Hf O Hf O Hf Hf Hf O O O Hf O O Hf Hf O O Hf Hf O O O Hf O O Hf O O Hf O O O O O Hf Hf O O Hf O O Hf O O Hf Hf O O O O O O O O O O O Hf O O O O O O Ti Pb O O Pb O O O Ti O Ti O Pb O O Pb Ti", "tags": "00011000001101010111011001100101111101110100111110001101111001001010101012121222221222212211211211212121112211121121212211221222211121121121112211111111111111111111", "positions_angstrom": [[0.76, 0.581, 5.799], [4.452, 4.374, 7.965], [8.65, 3.185, 6.688], [6.09, 4.604, 12.38], [9.921, 3.648, 10.324], [4.683, 7.5, 6.498], [5.706, 1.906, 5.891], [0.191, 9.733, 6.506], [2.17, 0.05, 5.146], [8.631, 1.666, 6.099], [6.364, 7.003, 10.402], [2.62, 5.847, 9.214], [9.533, 9.768, 7.648], [3.256, 6.7, 14.737], [4.379, 6.017, 5.886], [0.799, 4.181, 10.924], [1.183, 1.844, 6.724], [3.58, 1.799, 12.289], [8.826, 4.021, 11.531], [9.42, 0.467, 10.262], [5.341, 3.475, 5.627], [5.549, 9.93, 9.094], [8.864, 4.313, 13.148], [3.704, 10.429, 7.401], [3.813, 7.754, 7.854], [4.868, 10.698, 14.065], [3.113, 9.661, 12.261], [9.352, 4.511, 7.292], [2.787, 3.875, 5.988], [4.27, 6.656, 13.452], [4.206, 8.718, 5.508], [3.188, 7.685, 16.03], [10.163, 10.022, 9.141], [9.569, 3.09, 13.948], [5.92, 0.354, 11.625], [6.821, 8.48, 10.899], [7.197, 1.58, 5.349], [4.822, 6.946, 10.053], [3.205, 4.346, 9.072], [6.635, 5.841, 11.487], [8.646, 0.603, 7.341], [3.642, 3.858, 10.545], [1.56, 3.396, 6.936], [2.054, 3.38, 8.481], [3.432, 7.237, 9.301], [4.794, 5.144, 13.214], [2.408, 8.313, 11.722], [4.368, 2.48, 11.046], [2.545, 8.315, 10.103], [7.62, 7.162, 7.647], [9.89, 1.242, 5.106], [4.726, 0.668, 8.432], [6.502, 10.026, 10.406], [5.757, 3.19, 11.637], [8.622, 8.436, 7.644], [3.508, 0.438, 13.187], [7.264, 6.677, 9.125], [4.261, 1.567, 9.702], [7.248, 4.343, 13.502], [9.582, 4.357, 8.888], [0.354, 4.46, 6.656], [9.534, 10.469, 11.8], [4.675, 0.869, 5.172], [4.265, 4.461, 6.34], [9.835, 2.028, 10.107], [3.661, 10.243, 5.776], [0.973, 7.867, 12.269], [8.454, 5.859, 7.063], [3.346, 7.035, 12.198], [5.608, 1.663, 7.508], [7.837, 0.291, 9.905], [6.298, 7.531, 6.76], [2.579, 3.795, 18.293], [6.953, 1.504, 23.456], [7.732, 2.09, 16.41], [5.515, 1.503, 21.93], [1.296, 0.165, 15.865], [10.771, 4.999, 21.926], [6.628, 10.252, 21.644], [9.398, 4.997, 23.394], [4.102, 6.759, 21.451], [10.765, 1.503, 21.928], [9.861, 0.571, 15.332], [5.513, 8.504, 21.936], [4.1, 10.256, 21.448], [8.101, 10.252, 23.028], [9.36, 3.243, 21.443], [4.207, 6.867, 19.229], [8.103, 6.751, 23.029], [8.104, 3.248, 23.026], [1.111, 2.113, 16.36], [2.333, 0.255, 17.723], [4.142, 8.508, 23.408], [9.546, 2.725, 15.938], [7.539, 9.844, 14.16], [9.354, 6.753, 21.444], [9.279, 10.246, 19.32], [8.675, 9.483, 15.839], [1.701, 8.504, 23.456], [10.413, 4.978, 19.866], [2.851, 6.753, 23.033], [4.273, 3.193, 19.349], [6.636, 3.251, 21.635], [5.412, 10.302, 17.93], [9.705, 8.065, 14.949], [1.413, 2.058, 18.388], [1.387, 3.251, 21.635], [6.959, 4.999, 23.456], [6.726, 1.436, 18.037], [10.072, 3.108, 17.994], [4.352, 8.737, 15.925], [2.852, 3.251, 23.03], [5.49, 7.693, 13.629], [10.618, 8.529, 19.764], [1.38, 6.753, 21.642], [8.076, 8.448, 19.603], [1.378, 10.254, 21.642], [9.248, 6.685, 19.218], [2.848, 10.254, 23.032], [9.394, 8.503, 23.399], [5.245, 8.537, 19.78], [3.874, -0.153, 19.237], [4.144, 1.504, 23.405], [4.109, 3.25, 21.447], [6.674, 8.496, 18.122], [6.628, 6.754, 21.645], [1.707, 5.0, 23.456], [10.765, 8.504, 21.928], [5.52, 5.0, 21.932], [5.402, 1.479, 19.813], [2.943, 1.636, 19.664], [10.877, 6.789, 17.823], [9.35, 10.254, 21.442], [5.699, 6.762, 17.962], [8.037, 4.967, 19.092], [6.954, 8.502, 23.459], [10.71, 1.214, 19.769], [1.793, 8.517, 16.208], [1.701, 1.506, 23.457], [8.768, 4.646, 16.083], [9.857, 6.25, 15.889], [8.179, 1.72, 19.376], [4.147, 5.002, 23.401], [9.394, 1.498, 23.401], [3.156, 6.583, 17.304], [8.492, 7.242, 17.353], [9.632, 5.678, 13.623], [2.546, 4.797, 16.644], [1.408, 5.15, 12.743], [5.592, 3.121, 17.84], [2.305, 0.52, 14.274], [7.62, 1.21, 12.858], [3.852, 4.182, 15.812], [7.969, 10.217, 17.734], [6.809, 8.659, 16.097], [1.152, 8.422, 18.15], [4.862, 5.047, 19.831], [9.105, 3.6, 19.479], [2.794, 8.5, 19.094], [9.288, 8.194, 12.492], [1.009, 5.125, 15.695], [10.417, 9.731, 17.533], [6.284, 4.796, 16.424], [5.751, 9.187, 14.652]]}, "run_times": ["melt and quench of 2 cells with the learned potential PET-MAD, 64 runs (164 atoms): 3,334 to 6,077 s each on 4 vCPUs (AMD EPYC).", "r²SCAN relaxation, 127 runs (164 atoms): 115 to 1,108 s each on 16 vCPUs (AMD EPYC, Intel Xeon).", "HSE06 single point, 4 runs (164 atoms): 477 to 693 s each on 16 vCPUs (AMD EPYC)."]}